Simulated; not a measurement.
{"formula": "Hf7ZrO16", "space_group": "I-4m2", "property": "pair of antisites", "of": {"defect": "Hf and Zr on each other's sites", "charge": 0}, "method": {"name": "r²SCAN supercell, relaxed in a fixed cell", "program": "dft", "known_error": "It wasn't checked against measurement; in seven tests a larger cell changed it by up to 0.34 eV, and may change it by more where the two atoms aren't neighbours or leave their sites."}, "notes": ["Two nearby atoms of unlike elements, from among Hf and Zr, were exchanged in a supercell of 96 atoms that repeats every 10.1 Å, and all atoms were relaxed in the fixed cell.", "Only the neutral defect was calculated, though in a crystal with a gap a charged one may cost less.", "An element's sites are numbered in the order in which the structure lists them.", "The values leave out spin–orbit coupling.", "The remaining notes are on the crystal's structure and ground state.", "The gap in r²SCAN is typically 20 to 30% too narrow, by our tests."], "structure": {"cell": {"a": 7.16, "c": 10.412}, "sites": [["Hf", "2a", 0, 0, 0], ["Hf", "4f", 0, 0.5, 0.0005], ["Hf", "8h", 0.2501, 0.7501, 0.25], ["Zr", "2b", 0, 0, 0.5], ["O", "8i", 0.2484, 0, 0.152], ["O", "8i", 0.2504, 0, 0.9021], ["O", "8i", 0.2503, 0, 0.6521], ["O", "8i", 0.2515, 0, 0.4013]], "relaxed_in": "r²SCAN", "starting_structure": "an ordered model of a disordered alloy, made by putting other elements into a structure from the Materials Project or the Crystallography Open Database and relaxing it with the learned potential PET-OMat"}, "values": {"energy_to_exchange_two_nearby_atoms_eV": 0.0}, "ground_state": {"method": "r²SCAN", "program": "dft", "energy_above_hull_meV_per_atom": 45, "magnetic_order": "none"}, "notes_on_the_results": {"notes": ["The cheapest pair is Hf3–Zr (3.63 Å), whose exchange takes 0.00 eV.", "The mean distance to the atoms that were nearest to each site goes from 2.06 to 2.07 Å with Zr on Hf3's site (4 O) and from 2.07 to 2.06 Å with Hf on Zr's site (4 O).", "The crystal's gap in r²SCAN is 5.10 eV, and the swap leaves no level deep in it, and no free electrons or holes.", "A learned potential (PET-OMat) gave DFT its first guesses, and found no other low minimum by pushing the atoms around this pair, leaving aside any in which it goes back. Also relaxed: Hf2–Zr (3.58 Å), at the same energy; Hf1–Zr (5.06 Å), at the same energy; Hf1–Zr (5.21 Å), at the same energy."]}, "run_times": {"this_property": ["The learned potential PET-OMat, relaxations of a supercell with an antisite pair (96 atoms, 4 defect positions): 52 s on 16 vCPUs (AMD EPYC).", "r²SCAN relaxation in a fixed cell, 5 runs (96 atoms, 8 k-points, 4 steps): 51 to 93 s each on 16 vCPUs (AMD EPYC), summing to 5.3 min.", "r²SCAN single point, 12 runs (96 atoms): from 51 s (8 k-points, spin-polarised) to 4.0 min (3×3×3 k-mesh) on 16 vCPUs, summing to 18 min.", "r²SCAN single point, 2 runs (24 atoms): 14 s (32 k-points) and 28 s (108 k-points) on 4 vCPUs (Intel Xeon 6975P-C).", "Together these used 6.5 vCPU-hours.", "Its runs, timed or not, include those on the perfect crystal."]}}